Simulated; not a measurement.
{"formula": "Rh2VGe", "space_group": "Pmmn", "property": "plasma frequency and Fermi velocity", "method": {"name": "r²SCAN", "program": "The DFT code and BoltzTraP2 26.3.1", "known_error": "In our tests on 28 metals, its plasma frequencies missed the measured ones by 13% in the median and were mostly too high, most of all in the magnets Fe and FeSn, at 1.7 and 2.6 times the measured."}, "notes": ["BoltzTraP2 interpolated the bands from 1943 irreducible k-points. The sums over the Fermi surface are at 300 K, without spin–orbit coupling, averaged over magnetic domains. The plasma frequency is Drude's, unscreened. All electrons are taken to have one mean free path λ, which isn't calculated. Correlations that make electrons heavier are left out.", "These are the figures of the magnetic order that is given, and can change much with that order.", "The remaining notes are on the crystal's structure and ground state.", "r²SCAN can give a metal moments that are too large, or that the real one lacks, and can choose the wrong order."], "values": {"plasma_frequency_eV": 2.86, "rms_fermi_velocity_1e5_m_per_s": 2.62, "resistivity_times_mean_free_path_1e-16_ohm_m2": 17.2, "lowest_plasma_frequency_eV": 2.1, "highest_plasma_frequency_eV": 3.51, "resistivity_times_mean_free_path_along_best_axis_1e-16_ohm_m2": 12.2, "resistivity_times_mean_free_path_along_worst_axis_1e-16_ohm_m2": 28.0}, "structure": {"origin_choice": 2, "cell": {"a": 4.424, "b": 5.458, "c": 4.537}, "sites": [["Rh", "4e", 0.25, 0.4997, 0.1905], ["V", "2a", 0.25, 0.25, 0.6766], ["Ge", "2b", 0.25, 0.75, 0.6917]], "relaxed_in": "r²SCAN", "starting_structure": "a calculated one from the Alexandria database"}, "ground_state": {"method": "r²SCAN", "program": "dft", "energy_above_hull_meV_per_atom": 57, "magnetic_order": "antiferromagnetic"}, "notes_on_the_results": {"notes": ["The plasma frequency is 3.51 eV along a, 2.82 along c and 2.10 along b, with a root mean square of 2.86. On their own k-mesh, these sums have 0.63 states per eV and atom at the Fermi level.", "The resistivity times λ is 12.2 × 10⁻¹⁶ Ω m² along a, 17.7 along c and 28.0 along b, with a harmonic mean of 17.2.", "The remaining notes are on the crystal's structure and ground state.", "The crystal lies 57 meV per atom above another structure of this formula, one built by analogy in space group I4/mmm."]}, "run_times": {"this_property": ["r²SCAN single point with band energies, 12 runs (16 atoms, 432 k-points, spin-polarised): from 25 s (bands at 116 k-points) to 2.4 min (bands at 320 k-points) on 16 vCPUs, summing to 13 min.", "BoltzTraP2, band interpolation and Boltzmann transport, 4 runs (16 atoms, 22 bands): from 8 s (116 irreducible k-points) to 39 s (1,943 irreducible k-points) on 4 vCPUs (AMD EPYC), summing to 69 s.", "Together these used 3.7 vCPU-hours."]}}